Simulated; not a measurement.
{"material": "amorphous SiO₂/largely crystalline HfO₂ with an oxide layer of 50% In and 50% Zr", "family": "dipole layers between amorphous silica and largely crystalline hafnia", "design": {"dopant": "Zr", "codopant": "In", "share": 50}, "added_cations_1e14_per_cm2": {"In": 3.63, "Zr": 3.63}, "method": "Learned potentials made this structure. NEP89 quenched the two films, and PET-MAD relaxed them, and then, with every mass set to 25 u, melted the middle of the stack at 5000 K, held it at 3200 K for 4.5 ps, cooled it to 1400 K in 9 ps and then to 100 K, and relaxed it. r²SCAN at 500 eV (PAW, Γ point, dipole correction) then relaxed it for up to 12 steps, towards 0.12 eV/Å. Atoms tagged 0 stayed where the potentials put them, and those tagged 2 moved as one body. The undoped stacks' and crystalline oxides' values were calculated beforehand in the DFT code, with the same PAW files. A threshold shift is the vacuum step of a blank, which is the same stack with a layer of HfO₂, less this stack's.", "check_against_measurements": "This method missed its check: for six elements, differences between mean shifts were 0.32 V off, where 0.25 was allowed and predicting no change gives 0.44. That supports a large change's direction, and not its size. The other quantities are unchecked. No measured shift was compared for In. No measured shift was compared for Zr.", "limits": "There is no silicon channel, gate metal or fixed charge, and the layer was put at the interface by hand. The potentials have no explicit long-range electrostatics. PET-MAD's energies favour large dipoles more than r²SCAN's do, so it probably exaggerates differences between layers. The slab's free faces can set its gap. The melt's height is fixed by an assumed volume for each oxide, which the added thickness mostly repeats.", "note": "This is one small glass. Its step scatters from glass to glass by 0.6 to 1.2 V, depending on the layer, so only the mean of many is a prediction. A state's shares are as the DFT code divides it among the atoms, and another division would give other shares.", "zero_of_the_shifts": "The blank only adds HfO₂ to HfO₂, which should shift nothing, yet its vacuum step lies 0.26 ± 0.05 V from that of the stack with no layer, for an unknown cause. So the zero of these shifts is unsure by about that much, and those from the blank were mostly more negative than the measured ones. This layer's mean shift is negative from the blank and positive from the stack with no layer, so the calculation doesn't show which way it moves a threshold.", "threshold_shift_of_all_cells_V": {"mean": -0.121, "standard_error": 0.066, "cells": 128, "mean_from_the_stack_with_no_layer": 0.144}, "r2SCAN": {"vacuum_step_hafnia_less_silica_eV": -1.253, "slab_gap_eV": 2.78, "highest_filled_state_shares": {"O": 0.96, "Si": 0.0, "Hf": 0.02, "Zr": 0.0, "In": 0.02}, "lowest_empty_state_shares": {"O": 0.55, "Si": 0.03, "Hf": 0.03, "Zr": 0.03, "In": 0.36}, "threshold_shift_V": -0.161, "largest_force_left_eV_per_angstrom": 0.639, "dopants": {"In": {"effective_coordination_number": 4.28, "oxygen_bond_angstrom": 2.101, "share_of_its_oxygens_on_Si": 0.44, "share_of_its_oxygens_on_Hf": 0.38}, "Zr": {"effective_coordination_number": 4.75, "oxygen_bond_angstrom": 2.053, "share_of_its_oxygens_on_Si": 0.32, "share_of_its_oxygens_on_Hf": 0.53}}, "Si_O_Si_bridges": 44, "oxygens_on_one_Si": 8, "O_O_bonds": 0}, "structure_from_the_learned_potentials": {"cell_angstrom": [10.5, 10.5, 29.0], "elements": "O O O O O Si Si O Si Si Si O Si Si O O O Si O Si Si O O Si Si Si O O O O O Si O O O O O O O O Si O O O Si O O O O O O O O Si O O O Si Si O Si Si Si O Si O Si O O O O O Hf O O O Hf O Hf O O O O O O O Hf O O O Hf Hf O O O O Hf O O O O O O Hf Hf O Hf O Hf O O Hf O O Hf Hf O O Hf O Hf O Hf O Hf O Hf O O Hf O Hf O O Hf O O O O O O O Hf Hf O O O Zr O Zr O Zr In O O O O O O O In In In Zr O O", "tags": "1010110000001111001011010011000100110011101000010101110010110100101101102112222212121122122122212121111111122221112221122112111222121212212112111111111111111111111111", "positions_angstrom": [[10.017, 7.322, 10.704], [6.463, 9.793, 5.216], [8.439, 5.831, 12.189], [7.145, 3.904, 5.597], [5.801, 5.582, 12.62], [9.302, 0.739, 8.945], [5.062, 9.721, 6.054], [4.737, 3.018, 6.14], [2.286, 0.317, 6.134], [1.471, 7.931, 7.402], [6.609, 5.971, 8.489], [3.157, 4.156, 7.87], [2.286, 5.036, 11.945], [9.816, 5.811, 11.311], [1.322, 8.118, 9.015], [8.598, 0.561, 14.272], [5.326, 6.929, 8.114], [5.747, 4.28, 6.332], [0.885, 9.425, 11.413], [3.699, 2.698, 7.33], [0.272, 8.66, 10.116], [3.176, 6.08, 12.809], [3.79, 0.089, 5.498], [4.598, 6.092, 13.62], [8.681, 3.822, 6.165], [6.807, 9.943, 8.483], [9.826, 9.786, 9.441], [5.908, 10.206, 12.504], [4.597, 8.189, 5.944], [6.177, 4.528, 7.882], [0.676, 4.201, 8.509], [3.634, 1.718, 9.961], [8.748, 3.639, 7.784], [8.982, 10.395, 5.277], [7.453, 5.839, 15.526], [6.756, 5.94, 10.104], [1.889, 9.407, 6.845], [8.011, 6.479, 7.768], [9.761, 2.124, 9.694], [7.674, 0.772, 8.878], [2.156, 4.13, 9.14], [4.516, 2.015, 8.548], [3.296, 1.078, 13.077], [9.978, 0.842, 7.493], [9.97, 1.032, 5.877], [5.452, 10.163, 7.593], [8.366, 7.775, 5.454], [2.317, 2.663, 9.809], [2.732, 6.909, 7.15], [2.892, 0.376, 10.623], [0.962, 0.732, 5.269], [10.392, 1.916, 16.311], [4.667, 2.227, 11.103], [2.142, 10.468, 12.097], [9.45, 2.54, 5.518], [2.49, 1.681, 7.007], [6.786, 7.857, 11.954], [7.912, 9.303, 5.795], [6.918, 9.383, 11.449], [6.385, 9.305, 9.903], [9.066, 6.73, 6.509], [6.952, 6.277, 11.69], [4.341, 6.862, 6.805], [4.889, 5.607, 5.9], [4.069, 2.458, 12.6], [9.337, 5.275, 5.827], [9.753, 3.633, 9.052], [8.343, 10.041, 11.588], [0.046, 7.358, 6.839], [2.494, 5.199, 10.318], [9.402, 4.71, 10.192], [7.828, 9.237, 7.429], [9.59, 9.478, 22.244], [1.686, 2.288, 19.378], [6.631, 7.521, 17.93], [0.203, 0.728, 21.965], [6.922, 7.728, 23.335], [5.77, 2.478, 23.774], [4.331, 2.476, 22.255], [2.962, 9.47, 23.717], [1.649, 9.847, 19.279], [0.518, 5.979, 23.78], [7.54, 9.307, 16.356], [5.771, 5.982, 23.774], [7.484, 2.488, 15.581], [6.96, 0.896, 17.72], [6.922, 4.229, 23.34], [2.961, 5.973, 23.728], [9.191, 7.662, 18.124], [0.204, 4.226, 21.968], [9.588, 2.478, 22.247], [10.495, 9.255, 18.285], [2.925, 0.727, 21.769], [5.451, 4.226, 21.958], [2.962, 2.469, 23.733], [10.126, 9.616, 16.38], [9.589, 5.978, 22.243], [1.582, 5.914, 19.821], [0.519, 2.476, 23.784], [9.395, 2.544, 20.092], [4.161, 2.563, 19.961], [9.315, 9.403, 20.09], [6.879, 2.477, 19.744], [3.06, 0.668, 19.676], [5.31, 6.101, 18.521], [3.832, 4.713, 18.016], [8.667, 0.559, 16.297], [5.452, 7.724, 21.949], [4.333, 5.974, 22.254], [2.928, 7.714, 21.769], [8.209, 2.482, 23.712], [7.879, 7.709, 19.644], [6.759, 5.95, 19.944], [4.078, 6.04, 20.136], [1.67, 7.724, 23.354], [1.669, 4.223, 23.36], [8.178, 4.228, 21.755], [1.278, 7.682, 18.16], [2.779, 7.799, 19.564], [8.178, 0.732, 21.755], [6.919, 0.729, 23.338], [9.31, 5.97, 20.057], [0.016, 2.643, 18.256], [8.21, 9.479, 23.705], [2.638, 4.254, 19.592], [9.254, 4.218, 18.123], [8.003, 0.728, 19.661], [2.926, 4.216, 21.776], [0.52, 9.476, 23.781], [4.335, 9.475, 22.246], [6.816, 9.537, 19.446], [1.671, 0.724, 23.356], [9.513, 0.733, 18.303], [0.206, 7.729, 21.96], [7.94, 4.256, 19.644], [5.771, 9.478, 23.768], [8.21, 5.982, 23.707], [4.405, 0.526, 18.16], [8.18, 7.726, 21.753], [3.979, 9.421, 20.236], [4.609, 5.155, 14.966], [5.449, 0.728, 21.953], [0.092, 5.959, 18.258], [5.891, 9.456, 17.535], [1.322, 4.239, 17.853], [2.899, 3.594, 12.417], [4.791, 2.9, 16.424], [6.446, 4.184, 15.714], [6.472, 4.356, 17.859], [5.43, 2.32, 18.22], [0.814, 0.678, 13.0], [8.778, 7.418, 15.81], [9.72, 9.705, 13.042], [5.32, 2.719, 13.601], [9.347, 8.039, 14.083], [5.242, 10.312, 15.422], [1.746, 3.76, 14.792], [4.178, 7.816, 18.104], [2.748, 9.219, 12.958], [10.273, 6.261, 16.324], [6.57, 1.169, 14.17], [0.903, 2.014, 14.525], [3.076, 4.144, 16.175], [4.499, 9.464, 13.778], [4.863, 7.595, 14.13], [0.663, 5.293, 12.116]]}, "structure_after_r2SCAN": {"cell_angstrom": [10.5, 10.5, 29.0], "elements": "O O O O O Si Si O Si Si Si O Si Si O O O Si O Si Si O O Si Si Si O O O O O Si O O O O O O O O Si O O O Si O O O O O O O O Si O O O Si Si O Si Si Si O Si O Si O O O O O Hf O O O Hf O Hf O O O O O O O Hf O O O Hf Hf O O O O Hf O O O O O O Hf Hf O Hf O Hf O O Hf O O Hf Hf O O Hf O Hf O Hf O Hf O Hf O O Hf O Hf O O Hf O O O O O O O Hf Hf O O O Zr O Zr O Zr In O O O O O O O In In In Zr O O", "tags": "1010110000001111001011010011000100110011101000010101110010110100101101102112222212121122122122212121111111122221112221122112111222121212212112111111111111111111111111", "positions_angstrom": [[9.94, 7.262, 10.566], [6.463, 9.793, 5.216], [8.473, 5.852, 12.186], [7.145, 3.904, 5.597], [5.797, 5.896, 12.484], [9.281, 0.728, 8.935], [5.062, 9.721, 6.054], [4.737, 3.018, 6.14], [2.286, 0.317, 6.134], [1.471, 7.931, 7.402], [6.609, 5.971, 8.489], [3.157, 4.156, 7.87], [2.37, 5.294, 11.846], [9.831, 5.789, 11.287], [1.335, 8.109, 9.005], [8.837, 1.098, 13.939], [5.326, 6.929, 8.114], [5.747, 4.28, 6.332], [0.849, 9.335, 11.316], [3.699, 2.698, 7.33], [0.193, 8.588, 10.024], [3.183, 6.477, 12.598], [3.79, 0.089, 5.498], [4.605, 6.53, 13.411], [8.681, 3.822, 6.165], [6.807, 9.943, 8.483], [9.781, 9.737, 9.373], [5.98, 10.404, 12.422], [4.597, 8.189, 5.944], [6.177, 4.528, 7.882], [0.676, 4.201, 8.509], [3.683, 1.812, 9.985], [8.748, 3.639, 7.784], [8.982, 10.395, 5.277], [7.472, 6.232, 15.182], [6.833, 6.033, 10.081], [1.889, 9.407, 6.845], [8.011, 6.479, 7.768], [9.787, 2.092, 9.681], [7.66, 0.794, 8.835], [2.16, 4.202, 9.135], [4.516, 2.015, 8.548], [3.565, 1.615, 13.474], [9.978, 0.842, 7.493], [9.97, 1.032, 5.877], [5.452, 10.163, 7.593], [8.366, 7.775, 5.454], [2.385, 2.786, 9.899], [2.732, 6.909, 7.15], [2.925, 0.447, 10.573], [0.962, 0.732, 5.269], [10.74, 2.463, 15.931], [4.74, 2.23, 11.131], [1.996, 10.446, 11.819], [9.45, 2.54, 5.518], [2.49, 1.681, 7.007], [7.074, 8.032, 11.909], [7.912, 9.303, 5.795], [7.001, 9.555, 11.407], [6.371, 9.356, 9.907], [9.066, 6.73, 6.509], [7.058, 6.452, 11.64], [4.341, 6.862, 6.805], [4.889, 5.607, 5.9], [4.301, 2.811, 12.605], [9.337, 5.275, 5.827], [9.762, 3.604, 9.049], [8.376, 10.331, 11.454], [0.046, 7.358, 6.839], [2.481, 5.382, 10.199], [9.412, 4.627, 10.237], [7.828, 9.237, 7.429], [9.962, 10.018, 21.854], [2.067, 2.824, 18.948], [7.078, 7.983, 17.442], [0.574, 1.268, 21.574], [7.293, 8.268, 22.945], [6.142, 3.018, 23.384], [4.702, 3.016, 21.864], [3.334, 10.01, 23.327], [2.04, 10.357, 18.826], [0.889, 6.518, 23.39], [7.963, 9.876, 16.066], [6.142, 6.521, 23.384], [7.69, 2.889, 15.333], [7.327, 1.405, 17.437], [7.294, 4.769, 22.95], [3.332, 6.513, 23.338], [9.573, 8.251, 17.738], [0.575, 4.766, 21.578], [9.959, 3.018, 21.857], [10.898, 9.803, 17.796], [3.296, 1.266, 21.379], [5.822, 4.766, 21.568], [3.333, 3.008, 23.343], [10.616, 10.299, 15.921], [9.96, 6.518, 21.853], [1.949, 6.48, 19.46], [0.89, 3.015, 23.394], [9.769, 3.048, 19.714], [4.525, 3.103, 19.586], [9.708, 9.943, 19.7], [7.249, 2.984, 19.441], [3.407, 1.202, 19.295], [5.7, 6.603, 18.089], [4.122, 5.35, 17.623], [9.005, 1.164, 15.963], [5.823, 8.264, 21.559], [4.705, 6.514, 21.864], [3.299, 8.254, 21.378], [8.581, 3.022, 23.322], [8.276, 8.238, 19.274], [7.128, 6.49, 19.531], [4.47, 6.586, 19.732], [2.042, 8.263, 22.963], [2.04, 4.763, 22.97], [8.55, 4.768, 21.365], [1.67, 8.185, 17.698], [3.16, 8.341, 19.151], [8.549, 1.272, 21.365], [7.29, 1.269, 22.948], [9.676, 6.52, 19.66], [0.368, 3.163, 17.876], [8.581, 10.019, 23.315], [3.009, 4.837, 19.223], [9.59, 4.716, 17.776], [8.388, 1.224, 19.301], [3.297, 4.756, 21.386], [0.891, 10.016, 23.391], [4.706, 10.014, 21.856], [7.186, 10.006, 19.116], [2.042, 1.264, 22.966], [9.885, 1.253, 17.932], [0.578, 8.269, 21.569], [8.268, 4.758, 19.265], [6.142, 10.018, 23.377], [8.582, 6.522, 23.317], [4.779, 1.029, 17.836], [8.552, 8.266, 21.362], [4.326, 9.949, 19.855], [4.666, 5.615, 14.749], [5.82, 1.268, 21.562], [0.419, 6.505, 17.88], [6.248, 9.957, 17.223], [1.647, 4.8, 17.496], [3.202, 3.953, 12.258], [4.992, 3.351, 16.145], [6.55, 4.532, 15.256], [6.759, 4.799, 17.524], [5.818, 2.814, 17.91], [0.946, 0.966, 12.609], [8.778, 7.753, 15.619], [9.762, 10.048, 12.944], [5.7, 3.196, 13.367], [9.299, 8.368, 13.871], [5.564, 10.714, 15.269], [1.951, 4.14, 14.476], [4.62, 8.394, 17.723], [2.767, 9.593, 12.915], [10.37, 6.672, 15.994], [6.809, 1.508, 13.922], [1.439, 2.252, 14.199], [3.229, 4.57, 15.907], [4.515, 9.954, 13.738], [4.903, 8.048, 13.848], [0.732, 5.39, 12.051]]}, "run_times": ["melt and quench of 2 cells with the learned potential PET-MAD, 64 runs (166 atoms): 2,356 to 4,833 s each on 4 vCPUs (AMD EPYC, Intel Xeon).", "r²SCAN relaxation, 128 runs (166 atoms): 92 to 1,070 s each on 16 vCPUs (AMD EPYC, Intel Xeon).", "HSE06 single point, 4 runs (166 atoms): 469 to 972 s each on 16 vCPUs (AMD EPYC, Intel Xeon)."]}